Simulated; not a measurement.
{"formula": "Fe6B2P", "space_group": "Immm", "property": "relaxed structure and formation energy", "method": {"name": "r²SCAN", "program": "dft", "known_error": "On magnetic metals in our tests, it missed measured formation enthalpies by 0.08 eV per atom and volumes by 2% on average. Its competing phases and elements may have used any of our builds. Put on one zero, their energies agreed within 0.13 meV per atom in nine of ten, but about one magnetic run in fifty ended in another state."}, "notes": ["A learned potential took the relaxation's first steps, and DFT finished it. No distortion of lower symmetry was looked for, except any that an order of spins or orbitals brings, so the crystal may be unstable against one.", "The hull is built from a list of measured and predicted phases of these elements, in the same method. Most of those were relaxed by a learned potential and then loosely by DFT, which in a few left the potential's cell as it was.", "In our tests the cohesive energies of 22 transition metals missed by 0.4 eV per atom on average, and a compound carries its elements' errors in proportion.", "The states at the Fermi level are averaged over about 0.1 eV.", "A label such as Fe1 counts that element's sites, in the structure's order.", "Our list of phases has no other structure of this formula, so none was compared.", "r²SCAN puts the magnetic metals Cr, Fe and Co too low in energy beside many of their compounds, so one that has been made can seem unstable, most of all where that element is among its competing phases. In our tests, the formation energies of CoSb, Co₂P, Zr₂Co, HfCo₂, FeGe, FeSi and Cr₃Si lay about 0.1 to 0.2 eV per atom above measured ones, but those of Pt's alloys with Cr or Fe (CrPt₃, FePt, FePt₃ and Fe₃Pt) lay about as far below.", "r²SCAN can give a metal moments that are too large, or that the real one lacks, and can choose the wrong order."], "structure": {"cell": {"a": 6.619, "b": 6.907, "c": 7.773}, "sites": [["Fe", "8l", 0, 0.2908, 0.2449], ["Fe", "8m", 0.2007, 0, 0.1748], ["Fe", "8n", 0.2868, 0.3081, 0], ["B", "4g", 0, 0.1364, 0], ["B", "4i", 0, 0, 0.3821], ["P", "2b", 0, 0.5, 0.5], ["P", "2d", 0.5, 0, 0.5]], "relaxed_in": "r²SCAN", "before_relaxation": {"source": "a calculated one from the Alexandria database", "space_group": "Immm", "cell": {"a": 6.644, "b": 6.87, "c": 7.497}, "sites": [["Fe", "8l", 0, 0.3018, 0.2419], ["Fe", "8m", 0.201, 0, 0.1742], ["Fe", "8n", 0.288, 0.313, 0], ["B", "4g", 0, 0.1406, 0], ["B", "4i", 0, 0, 0.3795], ["P", "2b", 0, 0.5, 0.5], ["P", "2d", 0.5, 0, 0.5]]}}, "values": {"formation_energy_eV_per_atom": -0.168, "energy_above_hull_meV_per_atom": 104, "cohesive_energy_eV_per_atom": 5.03, "band_gap_eV": 0.0, "states_at_fermi_level_per_eV_per_atom": 0.53, "unenhanced_sommerfeld_coefficient_mJ_per_K2_per_mol_of_atoms": 1.26, "density_g_per_cm3": 7.25, "volume_Å3_per_atom": 9.87, "magnetic_order": "ferromagnetic", "kind_of_order_is_decided_in_this_method": true, "net_moment_μB_per_formula_unit": 13.51, "dimensions_of_bonding": 3, "is_polar": false, "nearest_neighbours_Å": {"B–B": 1.83, "Fe–B": 2.09, "Fe–P": 2.31}, "neighbours": {"Fe1": "2 B at 2.18 and 2.27 Å, 2 P at 2.39 and 2.45 Å and 9 Fe at 2.47 to 2.89 Å", "Fe2": "3 B (1 at 2.09 and 2 at 2.12 Å), 1 P at 2.40 Å and 10 Fe at 2.47 to 2.86 Å [1 more P at 3.21 Å]", "Fe3": "3 B (2 at 2.14 and 1 at 2.24 Å), 2 P at 2.31 and 2.55 Å and 10 Fe at 2.53 to 2.86 Å", "B1": "1 B at 1.88 Å, 8 Fe (4 at 2.12, 2 at 2.18 and 2 at 2.24 Å) and 1 P at 2.51 Å", "B2": "1 B at 1.83 Å and 8 Fe (2 at 2.09, 4 at 2.14 and 2 at 2.27 Å)", "P1": "12 Fe (4 at 2.40, 4 at 2.45 and 4 at 2.55 Å) [PFe₁₂ icosahedron]", "P2": "8 Fe (4 at 2.31 and 4 at 2.39 Å) and 2 B at 2.51 Å"}, "lowest_mixture_of_other_formulas": [{"formula": "Fe5B2P", "space_group": "I4/mcm", "share_of_atoms": 0.444, "formation_energy_eV_per_atom": -0.297, "structure_is_from": "the Materials Project"}, {"formula": "Fe2B", "space_group": "I4/mcm", "share_of_atoms": 0.333, "formation_energy_eV_per_atom": -0.243, "structure_is_from": "the Materials Project"}, {"formula": "Fe3P", "space_group": "I-4", "share_of_atoms": 0.222, "formation_energy_eV_per_atom": -0.264, "structure_is_from": "the Materials Project"}], "energy_above_that_mixture_meV_per_atom": 104}, "notes_on_the_results": {"notes": ["The formation energy is relative to ferromagnetic bcc Fe, α-rhombohedral B and black P (measured enthalpies usually start from red P or else from white P, which lies higher)."]}, "run_times": {"relaxation_and_ground_state": ["The learned potential PET-OMat, first guess at the structure, which DFT may not use (18 atoms): 7 s on 4 vCPUs (AMD EPYC).", "r²SCAN single point, 2 runs (18 atoms): 24 s (256 k-points, light settings) and 36 s (4×4×4 k-mesh, spin-polarised) on 4 vCPUs (Intel Xeon).", "r²SCAN single point, 30 runs (spin-polarised): from 8 s (36 atoms, 36 k-points) to 1.8 min (36 atoms, 256 k-points) on 16 vCPUs, summing to 16 min.", "r²SCAN relaxation, 6 runs (spin-polarised): from 44 s (18 atoms, 6×6×6 k-mesh, 9 steps) to 2.6 min (36 atoms, 120 k-points, 8 steps) on 16 vCPUs (Intel Xeon), summing to 8.1 min.", "r²SCAN single point with band energies (18 atoms, 8×8×8 k-mesh, bands at 244 k-points, spin-polarised): 85 s on 16 vCPUs (Intel Xeon).", "Together these used 7.0 vCPU-hours."]}}